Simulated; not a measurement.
{"formula": "CeFe9Si4", "space_group": "I4/mcm", "property": "magnetocrystalline anisotropy and orbital moments", "method": {"name": "r²SCAN with spin–orbit coupling, in the projected form, by second variation, summed by tetrahedra, without the spins' canting", "program": "dft", "known_error": "On 20 ferromagnetic metals in our tests, given their measured structures and orders, it had the measured easy direction for 16 and the anisotropy constant within a factor of two for 10, but another order can reverse its sign. r²SCAN has no unique form for spins that can tilt. On 60 random magnets with small cells, in the DFT code but with smearing, older PAW data and coarser k-meshes, the spin–orbit part in its multicollinear form, which we trust less, differed from the projected form's by a median of 21%, and had the other sign for 6."}, "notes": ["The anisotropy field is 2K/M, the magnetic hardness is √(K/μ₀M²), and the bound on the energy product is for a coercivity as large as that field.", "The anisotropy is for 0 K, and includes the dipolar energy. We haven't tested the orbital moments against measurements.", "The remaining notes are on the crystal's structure and ground state.", "r²SCAN leaves the 4f electron of trivalent Ce at the Fermi level, which can make an insulator a metal. A partly filled 4f shell has several states in r²SCAN, and a calculation can end in one that is up to 0.1 eV per atom above the lowest. r²SCAN puts the magnetic metals Cr, Fe and Co too low in energy beside many of their compounds, so one that has been made can seem unstable, most of all where that element is among its competing phases.", "r²SCAN can give a metal moments that are too large, or that the real one lacks, and can choose the wrong order."], "values": {"anisotropy_constant_MJ_per_m3": 0.52, "anisotropy_energy_meV_per_magnetic_atom": 0.06, "easy_axis": "c", "direction_is_clear_of_the_k_point_error": true, "anisotropy_field_T": 1.0, "magnetic_hardness_parameter": 0.64, "bound_on_the_energy_product_kJ_per_m3": 321, "spin_magnetisation_T": 1.27, "orbital_moments_μB": {"spins along c": {"Ce": -0.336, "Fe1": 0.052, "Fe2": 0.049, "Fe3": 0.063, "Si": -0.003}, "spins along a": {"Ce": -0.31, "Fe1": 0.048, "Fe2": 0.065, "Fe3": 0.058, "Si": -0.003}}}, "measured": ["Measured: net moment 0.407 μB/atom (with an Fe₃Si impurity's share subtracted, at 10 K, by magnetometry in 7 T).", "Measured: saturation moment per atom 0.4071 μB (tetragonal, ordered NaZn13-derived, 10 K, SQUID magnetometry at 7 T)."], "structure": {"cell": {"a": 8.008, "c": 11.554}, "sites": [["Ce", "4a", 0, 0, 0.25], ["Fe", "4d", 0, 0.5, 0], ["Fe", "16k", 0.0634, 0.2011, 0], ["Fe", "16l", 0.1152, 0.6152, 0.3216], ["Si", "16l", 0.1788, 0.6788, 0.1203]], "relaxed_in": "r²SCAN", "starting_structure": "a calculated one from the Materials Project"}, "ground_state": {"method": "r²SCAN", "program": "dft", "energy_above_hull_meV_per_atom": 19, "magnetic_order": "ferrimagnetic"}, "notes_on_the_results": {"notes": ["In the calculated order, spins are parallel out to 2.67 Å, and opposed in all of the Ce–Fe3 pairs at 3.32 Å and in all of the Ce–Fe2 pairs at 3.35 Å. An element's sites are numbered as they come in the structure. The real crystal's pattern can be another.", "Spin–orbit coupling is added to the collinear state by second variation. In r²SCAN the spin moments within atomic spheres are Ce −1.01, Fe1 2.51, Fe2 2.50, Fe3 2.52, Si −0.10 μB. The magnetic atoms are taken to be those of Ce, Fe1, Fe2 and Fe3.", "The easy axis is c. Spins at right angles to it, along a, cost 0.060 meV per magnetic atom more, so K = 0.52 MJ/m³, to within about 0.01 from the k-points and how they are summed.", "In meV per magnetic atom, the energy along a less that along c is made of +0.065 from spin–orbit coupling in second variation with smearing, −0.003 from removing the smearing and −0.002 from the dipolar fields between the atoms (without a sample's shape). Half the change in each element's spin–orbit energy is Ce +0.169, Fe −0.089, Si −0.003. That splits what two elements cause together equally between them, and would add up to the first part if second order were exact.", "Orbital moments are means over a site's atoms, projected on orthogonalised (Löwdin) atomic orbitals, in second variation, and positive where parallel to the atom's spin.", "The dipolar part is summed over the spin density of the run without spin–orbit coupling. It leaves out each atom's field on itself, taking an atom to be all the points that lie nearest to it.", "In its projected form, r²SCAN sees the spin density only along the direction that is being tested, so a tilt of the spins away from that direction has no exchange field. Symmetry lets the spins cant when they lie along some of these directions. The projected form leaves out the energy of that canting, which can exceed the whole anisotropy, and reverse its sign.", "By the DFT code's own check, the state without spin–orbit coupling may be unstable. No lower one was sought, and it could have another anisotropy.", "The finest k-mesh has 1,000 points. The directions' energies are summed on it by tetrahedra, which have no smearing but converge more slowly with the k-mesh. The density, the spin and orbital moments and the elements' shares have a Gaussian smearing of 0.1 eV. The PAW data and the cutoff, of 561 eV, are the defaults of the DFT code."]}, "run_times": {"this_property": ["r²SCAN single point (28 atoms, 5×5×5 k-mesh, spin-polarised): 74 s on 8 vCPUs (Intel Xeon).", "NumPy and SciPy, dipolar sum over the spin density: 24 s on 8 vCPUs (Intel Xeon).", "r²SCAN single point with force-theorem magnetic anisotropy, continued from the converged state (28 atoms, 5×5×5 k-mesh, 10×10×10 k-mesh for the non-self-consistent bands, spin-polarised): 8.3 min on 8 vCPUs (Intel Xeon).", "Together these used 80 vCPU-minutes."]}}